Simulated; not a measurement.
{"formula": "Cs2KYbF6", "space_group": "Fm-3m", "property": "band gap and magnetic moments under pressure", "method": {"name": "r²SCAN, from cells of slightly less and more volume with the shape and atoms relaxed, at 0 K", "program": "dft", "known_error": "In our tests of r²SCAN on nine mostly stiff crystals without moments, the gap's dE/d ln V was on average 1.0 eV from the measured one and its dE/dP 7 meV per GPa, though a soft crystal's error per GPa can be many times that, and those tests say nothing of a magnet's slopes."}, "notes": ["The slopes leave out spin–orbit coupling, which can change them.", "The remaining notes are on the crystal's structure and ground state.", "r²SCAN binds trivalent Yb too weakly, by about 0.6 eV for each Yb atom beyond its usual error, and divalent YbCl₂ by 0.4, in our tests against measurement. It also puts Yb's filled 4f levels too high, which narrows the gap of a compound of divalent Yb or closes it.", "Beside the open 4f shell of trivalent Ce, Eu or Yb, the gap in r²SCAN usually opens at the 4f levels, and was 4 to 8 times too narrow in our tests on five oxides.", "With spin–orbit coupling a gap in r²SCAN is usually too narrow, so it needn't be nearer the real one than the gap without.", "r²SCAN can choose the wrong magnetic order, or give one to a crystal that really has none."], "caution": "Some of these results are doubtful; see the notes after them.", "structure": {"cell": {"a": 9.378}, "sites": [["Cs", "8c", 0.25, 0.25, 0.25], ["K", "4a", 0, 0, 0], ["Yb", "4b", 0.5, 0.5, 0.5], ["F", "24e", 0.2722, 0, 0]], "relaxed_in": "r²SCAN", "starting_structure": "a guess, made by putting other elements into another crystal's structure, and relaxing or resizing it with learned potentials"}, "values": {"gap_slope_with_pressure_meV_per_GPa": 0.4, "gap_slope_with_log_volume_eV": -0.02, "least_direct_gap_slope_with_log_volume_eV": -0.07, "log_moment_slope_with_log_volume": -0.01, "hydrostatic_bulk_modulus_GPa": 35.3}, "ground_state": {"method": "r²SCAN", "program": "dft", "energy_above_hull_meV_per_atom": 0, "band_gap_eV": 1.22, "band_gap_with_spin_orbit_eV": 0.9, "magnetic_order": "ferromagnetic", "kind_of_order_is_decided_in_this_method": false}, "notes_on_the_results": {"notes": ["With 2% less and more volume (steps of 0.02 in ln V), and the shape and atoms relaxed, in the same magnetic order, the pressure changes by +0.75 and −0.67 GPa, which is a bulk modulus of 35.3 GPa.", "The r²SCAN gap changes by 0 meV when squeezed and by 0 meV when stretched, so dE/d ln V is −0.02 eV and dE/dP is 0.4 meV per GPa.", "The least direct gap changes by +1 meV when squeezed and by −1 meV when stretched, so its dE/d ln V is −0.07 eV and its dE/dP is 1.8 meV per GPa.", "The integral of the spin density's size, which is 0.10 μB per atom, changes by +0.02% when squeezed and by −0.01% when stretched, so d ln m/d ln V is −0.01. The net moment doesn't change.", "Its elastic constants didn't settle whether the structure is mechanically stable, and these results are for it with its symmetry kept.", "A slope of under 1 eV in the volume is within the method's error, so even its sign is unsure.", "The remaining notes are on the crystal's structure and ground state.", "The magnetic order is undecided, since the lowest states are too close to rank with confidence.", "A distortion to a lower symmetry shifts atoms by up to 0.02 Å, which is averaged out in the structure that is given."]}, "run_times": {"this_property": ["r²SCAN relaxation in a fixed cell, 5 runs (10 atoms, 6×6×6 k-mesh, spin-polarised): from 21 s (1 step) to 51 s (4 steps) on 16 vCPUs (Intel Xeon), summing to 2.6 min.", "r²SCAN single point with band energies, 3 runs (10 atoms, 6×6×6 k-mesh, spin-polarised): from 9 s (bands at 30 k-points) to 13 s (bands at 27 k-points) on 16 vCPUs (Intel Xeon), summing to 32 s.", "Together these used 51 vCPU-minutes."]}}